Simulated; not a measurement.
{"material": "amorphous Si₆₂Al₃₈ oxynitride with 62% N", "nominal_atomic_percent": {"Al": 15.96, "N": 35.97, "O": 22.04, "Si": 26.03}, "how_its_cells_were_made": "The learned potential PET-MAD-S 1.6 cooled 6 melts of about 100 atoms (starting temperature 4000 to 4300 K) at 90 to 270 K/ps, with its pressure corrected to DFT's, to 45% of their starting temperature, and then to 300 K in a few ps. VASP, in r²SCAN+rVV10 without spin, then relaxed each glass's atoms and volume at 0 K. Springs kept the hot anions from pairing. So fast a quench leaves more disorder than a real glass has, and the composition may really crystallise or unmix.", "cell": "Number 2 of 6. One cell's values scatter about the glass's.", "atoms_in_the_cell": {"Al": 16, "N": 36, "O": 22, "Si": 26}, "structure": {"method": "A learned potential's quench, last relaxed in r²SCAN+rVV10 by our DFT code.", "cubic_cell_side_angstrom": 10.345, "positions_angstrom": {"Al": [[4.37, 1.26, 9.16], [2.46, 0.38, 0.5], [5.92, 8.45, 3.49], [8.03, 0.22, 1.91], [7.84, 6.77, 9.39], [7.3, 1.31, 9.81], [0.02, 8.32, 8.19], [1.77, 6.21, 6.82], [8.8, 8.57, 3.43], [0.88, 3.27, 8.12], [3.23, 3.33, 1.21], [3.43, 8.68, 6.0], [1.04, 5.47, 2.25], [5.2, 1.67, 1.94], [1.49, 5.72, 9.54], [8.57, 3.97, 3.65]], "N": [[9.46, 0.03, 3.22], [8.44, 1.02, 8.44], [0.48, 2.16, 9.76], [0.68, 6.31, 0.75], [4.36, 8.34, 7.67], [4.76, 5.63, 8.53], [4.52, 2.82, 8.01], [2.41, 7.26, 5.45], [6.92, 1.63, 1.37], [7.86, 3.24, 9.95], [8.09, 6.6, 0.95], [8.1, 5.16, 5.2], [1.11, 0.91, 1.62], [1.53, 3.55, 2.0], [1.71, 1.89, 7.28], [2.3, 10.09, 6.28], [6.47, 7.71, 8.8], [3.6, 7.43, 0.05], [5.25, 4.04, 5.21], [3.26, 4.61, 10.23], [0.45, 9.99, 8.65], [9.47, 3.33, 7.36], [7.37, 4.3, 2.36], [10.34, 4.7, 3.75], [8.08, 5.39, 8.2], [3.48, 1.77, 4.76], [10.1, 7.31, 4.06], [0.78, 1.95, 4.59], [1.7, 7.39, 8.38], [6.33, 6.54, 3.49], [5.85, 0.26, 9.29], [3.84, 1.67, 0.61], [2.18, 4.69, 7.83], [7.18, 3.04, 6.81], [2.99, 10.15, 9.1], [8.92, 0.61, 5.93]], "O": [[9.94, 8.57, 1.74], [1.49, 9.24, 3.65], [9.39, 7.71, 9.52], [7.28, 9.03, 2.41], [9.25, 8.34, 6.86], [5.56, 5.74, 0.95], [6.82, 9.55, 6.97], [5.88, 6.52, 6.18], [2.53, 4.14, 4.37], [2.26, 6.87, 2.75], [7.67, 8.7, 4.8], [8.46, 2.39, 4.2], [2.15, 9.12, 1.28], [0.08, 4.62, 9.3], [4.74, 9.31, 4.93], [5.45, 0.7, 3.34], [8.87, 0.3, 0.35], [4.46, 8.38, 2.47], [5.58, 1.26, 6.04], [0.14, 5.78, 6.34], [9.39, 2.8, 1.79], [4.39, 3.25, 2.64]], "Si": [[3.18, 7.92, 1.67], [4.79, 0.62, 4.79], [9.76, 5.91, 4.94], [5.54, 2.82, 6.58], [8.21, 9.38, 6.2], [9.52, 1.21, 4.47], [3.98, 3.36, 4.26], [0.47, 2.37, 1.1], [1.46, 7.69, 4.13], [3.7, 4.26, 8.46], [1.18, 3.4, 3.77], [5.99, 9.27, 8.32], [2.05, 1.35, 5.68], [4.43, 5.93, 10.19], [8.46, 1.87, 7.04], [9.67, 7.25, 0.76], [5.45, 6.91, 7.7], [0.62, 9.84, 2.37], [3.09, 8.33, 8.94], [8.91, 4.11, 8.99], [6.88, 5.88, 1.95], [8.19, 4.43, 6.81], [1.8, 0.29, 7.85], [9.8, 0.76, 9.38], [7.82, 3.11, 1.26], [6.29, 5.57, 4.9]]}}, "density": {"method": "The volume that VASP's r²SCAN+rVV10 gave after the learned potential's quench.", "known_error": "It was 4% from the measured density (root mean square) in 45 oxide glasses and dense films.", "g_per_cm3": 3.03}, "thermal_conductivity": {"method": "Calculated by the harmonic theory of Allen and Feldman, in r²SCAN+rVV10 without spin, by our plane-wave PAW DFT code. That relaxed the cell's atoms again at its volume, to 0.003 eV/Å, and found its force constants by perturbation theory, at 500 eV and Γ. They were interpolated to 4×4×4 wavevectors, with the long-ranged forces of the Born charges. A mode's diffusivity sums its couplings to the others by the heat flux, and we gave that sum's delta function a Gaussian's standard deviation of 1.7 meV, which is four spacings of the lower half of the modes. The modes have Bose–Einstein statistics, and the structure is frozen at every temperature. Anharmonicity, the long free paths of sound waves, any electrons' heat and a film's interfaces are left out.", "known_error": "It usually reads low, and it failed its check on films. For about 55 bulk oxide glasses at room temperature, it gave a median 0.8 of the measured value, and 0.65 to 1.1 for eight in ten. About a quarter of those were measured as diffusivities, which we multiplied by our own heat capacities. For 19 oxide and nitride films the median was 0.8 too, but that range was 0.5 to 1.6, and it predicted the changes between one laboratory's films no better than assuming none. In–Zn and In–Ga–Zn oxides read 0.45 to 0.75, and no oxide of Hf or Zr could be checked. Other temperatures are nearly unchecked, and the cold values can be much lower still, as Si₃N₄'s was at 100 K.", "cautions": ["Some of these results are doubtful; see the notes after them."], "at_300_k_w_per_m_k": 1.35, "along_x_y_and_z_at_300_k_w_per_m_k": [1.24, 1.33, 1.48], "by_temperature_w_per_m_k": {"100 K": 0.518, "150 K": 0.821, "200 K": 1.05, "250 K": 1.22, "300 K": 1.35, "400 K": 1.52, "500 K": 1.62, "600 K": 1.69}, "notes_on_the_results": {"cautions": ["In this cell, halving or doubling the Gaussian changes the value at 100 K by 18%."]}}, "dielectric_response": {"method": "Perturbation theory in r²SCAN+rVV10 by our DFT code, on a shifted 2×2×2 mesh, with the ions' part from the harmonic modes at Γ. One soft mode can dominate that part in a cell.", "known_error": "These weren't themselves checked against measurements. In 356 oxide cells both constants were a median 2% above those of a method in VASP, whose static constant erred by about 25% against measured oxides. That one was 1.6 to 1.8 times too high for five of nine films with much La or Zr, and only 0.4 to 0.6 of the four highest measured constants, those of Nb₂O₅, SrTa₂O₆, LaLuO₃ and a bismuth borate.", "electronic_dielectric_constant": 3.56, "static_dielectric_constant": 8.17, "mean_born_charges_e": {"Al": 2.79, "N": -2.32, "O": -2.01, "Si": 3.19}}, "notes_on_the_results": {"remarks": ["1 of the 6 melts showed Bragg peaks at first, and ended amorphous only when cooled again, faster."]}, "run_times": ["r²SCAN+rVV10 relaxation, perturbation theory with a field and Allen–Feldman sums in our DFT code (100 atoms): 364 s on 16 vCPUs (AMD EPYC)."]}